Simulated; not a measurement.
{"formula": "KTlCdGeTe4", "space_group": "I222", "property": "relaxed structure and formation energy", "method": {"name": "r²SCAN+rVV10", "program": "our DFT code"}, "notes": ["A learned potential took the relaxation's first steps, and DFT finished it. No distortion of lower symmetry was looked for, except any that an order of spins or orbitals brings, so the crystal may be unstable against one.", "The values with spin–orbit coupling rest on a further run, with no atom moved. All the others leave it out. In our tests on six compounds, our DFT code and VASP differed by 0.01 eV per atom on average in the coupling's effect on the formation energy.", "The hull is built from a list of measured and predicted phases of these elements, in the same method. Most of those were relaxed by a learned potential and then loosely by DFT, which in a few left the potential's cell as it was.", "Without spin–orbit coupling, which lowers free atoms of Tl, Pb, Bi and Po, the cohesive energy is too high.", "Our list of phases has no other structure of this formula, so none was compared.", "Without spin–orbit coupling, a narrow gap in r²SCAN+rVV10 of a compound of Sb, Te, Hg or Tl can be too wide as well as too narrow.", "With spin–orbit coupling a gap in r²SCAN+rVV10 is usually too narrow, so it needn't be nearer the real one than the gap without."], "values": {"formation_energy_eV_per_atom": -0.533, "energy_above_hull_meV_per_atom": 0, "cohesive_energy_eV_per_atom": 2.87, "band_gap_eV": 1.08, "gap_is_direct": false, "least_direct_gap_eV": 1.28, "density_g_per_cm3": 6.11, "volume_Å3_per_atom": 31.89, "magnetic_order": "none", "formation_energy_with_spin_orbit_eV_per_atom": -0.513, "band_gap_with_spin_orbit_eV": 0.93, "least_direct_gap_with_spin_orbit_eV": 1.07, "dimensions_of_bonding": 3, "is_polar": false, "nearest_neighbours_Å": {"Ge–Te": 2.62, "Cd–Te": 2.86, "Tl–Te": 3.5, "K–Te": 3.53}, "neighbours": {"K": "8 Te (4 at 3.53 and 4 at 3.68 Å) and 2 Tl at 3.58 Å", "Tl": "8 Te (4 at 3.50 and 4 at 3.71 Å) and 2 K at 3.58 Å", "Cd": "4 Te at 2.86 Å [CdTe₄ tetrahedron, angles 93 to 119°]", "Ge": "4 Te at 2.62 Å [GeTe₄ tetrahedron, angles 104 to 113°]", "Te": "1 Ge at 2.62 Å, 1 Cd at 2.86 Å (Ge–Te–Cd 81°), 2 Tl at 3.50 and 3.71 Å and 2 K at 3.53 and 3.68 Å"}, "shortest_distances_of_other_pairs_Å": {"Cd–Ge": 3.58}, "lowest_mixture_of_other_formulas": [{"formula": "K2CdGeTe4", "space_group": "I-42m", "share_of_atoms": 0.5, "formation_energy_eV_per_atom": -0.726, "structure_is_from": "Alexandria"}, {"formula": "Tl2CdGeTe4", "space_group": "I-42m", "share_of_atoms": 0.5, "formation_energy_eV_per_atom": -0.329, "structure_is_from": "the Materials Project"}], "energy_above_that_mixture_meV_per_atom": -5}, "structure": {"cell": {"a": 7.155, "b": 8.375, "c": 8.515}, "sites": [["K", "2a", 0, 0, 0], ["Tl", "2b", 0.5, 0, 0], ["Cd", "2d", 0, 0.5, 0], ["Ge", "2c", 0, 0, 0.5], ["Te", "8k", 0.2248, 0.1738, 0.3271]], "relaxed_in": "r²SCAN+rVV10", "before_relaxation": {"source": "a calculated one from the Open Quantum Materials Database", "space_group": "I222", "cell": {"a": 7.258, "b": 8.529, "c": 8.73}, "sites": [["K", "2a", 0, 0, 0], ["Tl", "2b", 0.5, 0, 0], ["Cd", "2d", 0, 0.5, 0], ["Ge", "2c", 0, 0, 0.5], ["Te", "8k", 0.224, 0.1718, 0.3295]]}}, "notes_on_the_results": {"notes": ["Through its 8 Te, Tl shares edges with 2 Cd and 2 Ge, and corners with 8 Tl, 4 Cd and 4 Ge. Through its 4 Te, Cd shares edges with 2 Tl and 2 Ge, and corners with 4 Tl. Through its 4 Te, Ge shares edges with 2 Tl and 2 Cd, and corners with 4 Tl. That count leaves out K.", "The formation energy is relative to bcc K, hcp Tl, hcp Cd, diamond Ge and trigonal Te.", "No moments survive from a start with parallel spins.", "The band gap is indirect, from a point near k = (0, 0.27, 0.11) to a point near k = (0, 0.75, 0). The least direct gap lies at a point near k = (0.26, 0.5, 0.5). Here k is in the reciprocal axes of the conventional cell."], "on_the_method": {"known_error": "On compounds with a large volume per atom in our tests, it missed measured formation enthalpies by 0.06 eV per atom and volumes by 1.7% on average. Its competing phases and elements may have used any of our builds. Put on one zero, their energies agreed within 0.13 meV per atom in nine of ten, but about one magnetic run in fifty ended in another state."}}, "run_times": {"relaxation_and_ground_state": ["The learned potential PET-MAD, first guess at the structure, which DFT may not use (8 atoms): 19 s on 4 vCPUs (AMD EPYC).", "Our DFT code, r²SCAN+rVV10 single point, 3 runs (8 atoms): from 9 s (3×3×3 k-mesh) to 15 s (192 k-points) on 4 vCPUs (Intel Xeon), summing to 37 s.", "Our DFT code, r²SCAN+rVV10 relaxation (8 atoms, 32 k-points, 6 steps): 15 s on 4 vCPUs (Intel Xeon).", "Our DFT code, r²SCAN+rVV10 single point with band energies, 3 runs (8 atoms, 32 k-points): from 17 s (bands at 47 k-points) to 18 s (bands at 53 k-points) on 4 vCPUs (Intel Xeon), summing to 52 s.", "Our DFT code, r²SCAN+rVV10+SOC single point with band energies, 2 runs (8 atoms, 3×3×3 k-mesh): 7 s (bands at 11 k-points) and 18 s (with a search for the band edges over many further k-points) on 16 vCPUs.", "Together these used 15 vCPU-minutes."]}}